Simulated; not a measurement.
{"formula": "Cu2P", "space_group": "Fm-3m", "property": "optical response and colour of a metal", "method": {"name": "r²SCAN", "program": "dft", "known_error": "In our tests on 21 metals, its reflectance near 633 nm missed the measured one by 4 percentage points in the median, but by 19 to 28 in copper, TiN and AuAl₂, and in an earlier test by 38 in VN."}, "notes": ["The spectrum is that of independent particles, without local fields or spin–orbit coupling. The free electrons' damping isn't calculated, but taken as 0.1 eV. The transitions between bands are smeared by 0.1 eV, and their lifetimes, which would smooth peaks and dips, are left out.", "A reflectance is a flat surface's at normal incidence, and the colour is that of its mirror reflection in daylight. They and ε are means over polarisations. The film is free-standing and has that mean ε, and the sunlight is AM1.5G. The sphere is far smaller than the wavelength, and a value for a range is a mean over photon energy. The dip is the lowest clear local minimum from 390 to 750 nm, and its place is only rough.", "r²SCAN puts the filled d bands of Cu too high, so any transitions from them begin too low, in a true metal by some tenths of an eV.", "The lowest plasmon is taken as the first energy at which ε₁ rises through zero with an ε₂ under 2, or under 5 if that zero is sharp. The strongest peak of energy loss can lie far higher."], "values": {"unscreened_plasma_energy_of_free_electrons_eV": 7.0, "lowest_plasmon_eV": 2.26, "interband_onset_eV": null, "width_of_clear_window_above_plasmon_eV": 0.58, "reflectance_percent": {"450 nm": 18, "550 nm": 20, "633 nm": 87, "650 nm": 88}, "permittivity_at_633_nm": {"ε1": -4.5, "ε2": 0.86}, "dip_in_reflectance": {"wavelength_nm": 530, "reflectance_percent": 2}, "interband_ε2": {"0.5 eV": 23, "0.75 eV": 4.2, "1 eV": 1.6, "1.25 eV": 0.86, "1.5 eV": 0.55, "2 eV": 0.2, "3 eV": 1.8, "5 eV": 9.5}, "plasmonic_quality_−ε1/ε2_at_633_nm": 5.3, "colour_CIELAB": {"L*": 69, "a*": 52, "b*": 36, "C*": 63}, "sunlight_absorbed_by_an_opaque_piece_percent": 29, "daylight_through_a_10_nm_film_percent": 91, "absorption_of_a_small_sphere_in_water_um2_per_um3": {"400 to 700 nm": 31, "700 to 1350 nm": 2.1}, "mean_interband_ε2_from_800_to_2500_nm": 3.7}, "structure": {"cell": {"a": 5.446}, "sites": [["Cu", "8c", 0.25, 0.25, 0.25], ["P", "4a", 0, 0, 0]], "relaxed_in": "r²SCAN", "starting_structure": "a calculated one from the Alexandria database"}, "ground_state": {"method": "r²SCAN", "program": "dft", "energy_above_hull_meV_per_atom": 0, "magnetic_order": "none"}, "notes_on_the_results": {"notes": ["With the transitions between bands, the lowest plasmon lies at 2.26 eV, where the mean ε₁ rises through zero and ε₂, with the free electrons' part, is 0.63.", "Up to 8 eV, the mean ε₂ of the transitions between bands has a local peak of 19 at 3.9 eV. It is already over 1 at 0.3 eV, the lowest energy that is looked at, so no onset is given. But it falls under 1 higher up. Counting only energies below 5 eV, it stays there longest from 1.18 eV, and that stretch ends at 2.84 eV. It stays under 1 from the plasmon up to 2.84 eV, which is a clear window of 0.58 eV.", "Between 0.5 and 5 eV, a small sphere of it in water absorbs with its most prominent peak at 2.02 eV, where its cross-section for each volume is 274 μm² per μm³ and ε is −3.5 + 0.79i. The sphere's plasmon needs ε₁ near −3.5 and a small ε₂."]}, "run_times": {"this_property": ["r²SCAN single point with independent-particle optics (3 atoms, 11×11×11 k-mesh, 14 empty bands, k·p interpolation between the k-points): 23 s on 4 vCPUs (AMD EPYC)."]}}